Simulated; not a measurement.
{"formula": "La2YCo2", "space_group": "C2/c", "property": "orbital make-up of the electronic states", "method": {"name": "r²SCAN, with Löwdin's projections of the states", "program": "our DFT code", "known_error": "In our tests on 61 crystals, our DFT code and VASP agreed within 0.05 eV on a centre and 1 point on a share nine times in ten, but another choice of orbitals often changes a share by 10 to 60% of itself, and typically moves a centre by 0.1 eV, or by 0.3 for an early metal's d and 0.7 for a metal's p."}, "notes": ["Our DFT code projects the states on free atoms' orbitals, made orthogonal by Löwdin's method, and our own script averages over energy, so counts and shares are approximate.", "A shell's centre is the mean energy of the middle 80% of its filled states, over all its element's atoms, and its marks are the means around their 10% and 90% points. Its count includes its share of the bonds, so a formally empty shell has one too.", "Energies are from the Fermi level, and states are counted down to −12 eV, or −17 for La 5d and Y 4d. A shell may have gaps between its marks, so its centre is a mean and needn't be a level. Weight in a distant band can pull a mark far out, and the centre too.", "Densities of states are of both spins, and are converged to about 5%, except beside narrow peaks and in dips. Those at the Fermi level are averaged over about 0.1 eV, so beside a steep edge they take in its tail.", "The rest of the states lies in shells that aren't named, such as most elements' outer s, or in no orbital, as between the atoms. Most metals' empty p shells aren't projected on, so their neighbours' counts and shares take in part of that weight.", "The d shells of La and Y are wide enough to take in part of the neighbours' states, so their weight in the filled states and at the Fermi level can be too high.", "The f shell of La is empty in the free atom, so its count is mixed in from other states, and its weight in the filled states and at the Fermi level depends much on the projection.", "The remaining notes are on the crystal's structure and ground state.", "r²SCAN puts the magnetic metals Cr, Fe and Co too low in energy beside many of their compounds, so one that has been made can seem unstable, most of all where that element is among its competing phases.", "r²SCAN can give a metal moments that are too large, or that the real one lacks, and can choose the wrong order."], "structure": {"cell": {"a": 11.376, "b": 6.395, "c": 7.373, "beta": 108.8}, "sites": [["La", "8f", 0.1647, 0.1061, 0.1537], ["Y", "4e", 0, 0.5432, 0.25], ["Co", "8f", 0.1749, 0.3388, 0.5423]], "relaxed_in": "r²SCAN", "starting_structure": "a calculated one from the Alexandria database"}, "values": {"filled_shells": {"La 5d": {"electrons_per_atom": 2.4, "centre_eV": -1.73, "lower_mark_eV": -3.1, "upper_mark_eV": -0.4}, "La 4f": {"electrons_per_atom": 0.2, "centre_eV": -1.46, "lower_mark_eV": -2.6, "upper_mark_eV": -0.4}, "Y 4d": {"electrons_per_atom": 2.0, "centre_eV": -1.38, "lower_mark_eV": -2.8, "upper_mark_eV": -0.3}, "Co 3d": {"electrons_per_atom": 7.9, "centre_eV": -1.77, "lower_mark_eV": -2.8, "upper_mark_eV": -0.8}}, "states_at_the_fermi_level_per_eV_per_atom": 0.68, "mean_states_per_eV_per_atom_in_ranges_from_the_fermi_level": {"−1.5 to 0 eV": 1.32, "−0.3 to 0 eV": 0.77, "0 to 0.3 eV": 0.79, "0 to 1.5 eV": 1.11}, "shares_at_the_fermi_level_percent": {"La 5d": 36, "Co 3d": 25, "Y 4d": 19, "La 4f": 3, "the rest": 16}, "states_at_the_fermi_level_per_eV_per_atom_of_its_element": {"La 5d": 0.62, "La 4f": 0.048, "Y 4d": 0.66, "Co 3d": 0.42}}, "ground_state": {"method": "r²SCAN", "program": "our DFT code", "energy_above_hull_meV_per_atom": 124, "magnetic_order": "antiferromagnetic"}, "notes_on_the_results": {"notes": ["Within 1.5 eV of the Fermi level the density of states, per eV and atom and averaged over about 0.1 eV, is highest (2.82) at the lower end of that range. Within 1.5 eV of the Fermi level it is lowest (0.66) at +0.05 eV."]}, "run_times": {"this_property": ["Our DFT code, r²SCAN single point with density of states (10 atoms, 245 k-points, 1,440-point k-mesh for the density of states, spin-polarised): 9.9 min on 16 vCPUs (AMD EPYC)."]}}